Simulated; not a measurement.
{"formula": "La2FeO5", "space_group": "Pnma", "property": "electric field gradients and quadrupole couplings", "method": {"name": "r²SCAN+U (U = 2.5 eV on Fe)", "program": "dft", "known_error": "In our tests on 74 crystals, none a known magnet or with a U, 83 quadrupole couplings lay typically 10% from the measured ones, but small ones can be far off, and in four salts with nearly degenerate d orbitals Fe's Mössbauer splittings were mostly 1.6 to 3 times too large."}, "notes": ["The gradients are for atoms at rest. Vzz is the tensor's principal value of largest size. A coupling is the size of eQVzz/h, for the isotope's tabulated quadrupole moment Q (Stone, IAEA, INDC(NDS)-0833, 2021). A site's number counts its element's sites in the structure's order.", "At Fe, O1, O2, O3, O4 and O5, a coarser mesh of k-points may change the gradient by up to a quarter, or by 0.04 × 10²¹ V/m² where it is small.", "The gradients are those of the magnetic state, whose order, uneven filling of the orbitals or slight distortion can give a site a gradient or an asymmetry that the structure's symmetry forbids. Where it makes a site's atoms differ, the largest is given. An NQR line leaves out the hyperfine field of that order, which would split it.", "The remaining notes are on the crystal's structure and ground state.", "r²SCAN+U can choose the wrong magnetic order, or give one to a crystal that really has none."], "caution": "The crystal's structure or ground state is in some doubt; see the notes after the results.", "values": {"sites": {"La1": {"Vzz_1e21_V_per_m2": 15.9, "asymmetry": 0.24, "Vzz_axis": "at 55° to its shortest bond (to O)", "isotope": "139La", "quadrupole_coupling_size_MHz": 79.4, "highest_NQR_line_MHz": 16.9}, "La2": {"Vzz_1e21_V_per_m2": 6.81, "asymmetry": 0.34, "Vzz_axis": "towards a neighbouring O", "isotope": "139La", "quadrupole_coupling_size_MHz": 33.9, "highest_NQR_line_MHz": 7.19}, "Fe": {"Vzz_1e21_V_per_m2": 6.6, "asymmetry": 0.75}, "O1": {"Vzz_1e21_V_per_m2": 5.05, "asymmetry": 0.2, "isotope": "17O", "quadrupole_coupling_size_MHz": 3.13, "highest_NQR_line_MHz": 0.931}, "O2": {"Vzz_1e21_V_per_m2": 7.77, "asymmetry": 0.44, "isotope": "17O", "quadrupole_coupling_size_MHz": 4.81, "highest_NQR_line_MHz": 1.39}, "O3": {"Vzz_1e21_V_per_m2": 13.2, "asymmetry": 0.38, "isotope": "17O", "quadrupole_coupling_size_MHz": 8.15, "highest_NQR_line_MHz": 2.38}, "O4": {"Vzz_1e21_V_per_m2": 7.07, "asymmetry": 0.48, "isotope": "17O", "quadrupole_coupling_size_MHz": 4.38, "highest_NQR_line_MHz": 1.26}, "O5": {"Vzz_1e21_V_per_m2": -0.25, "asymmetry": 0.2, "isotope": "17O", "quadrupole_coupling_size_MHz": 0.157, "highest_NQR_line_MHz": 0.047}}}, "structure": {"cell": {"a": 10.971, "b": 3.94, "c": 11.225}, "sites": [["La", "4c", 0.0762, 0.25, 0.2113], ["La", "4c", 0.1372, 0.25, 0.5644], ["Fe", "4c", 0.2121, 0.25, 0.8651], ["O", "4c", 0.0549, 0.25, 0.8077], ["O", "4c", 0.2106, 0.25, 0.0251], ["O", "4c", 0.245, 0.25, 0.3694], ["O", "4c", 0.2932, 0.25, 0.7235], ["O", "4c", 0.4817, 0.25, 0.0979]], "relaxed_in": "r²SCAN+U (U = 2.5 eV on Fe)", "starting_structure": "a calculated one from the Alexandria database"}, "ground_state": {"method": "r²SCAN+U", "program": "dft", "energy_above_hull_meV_per_atom": 82, "magnetic_order": "ferromagnetic", "kind_of_order_is_decided_in_this_method": false}, "notes_on_the_results": {"notes": ["The remaining notes are on the crystal's structure and ground state.", "The magnetic order is undecided, since the lowest states are too close to rank with confidence.", "The electrons with a U may settle in several states, and this is the lowest that a search found in this cell.", "The ground state's Fermi level lies about 1.7 eV below a gap of about 0.6 eV, with 4 holes between them for every 32 atoms.", "The crystal comes out as a metal with its U, which suits insulators: a U favours moments, and an order of charges or orbitals that would open a gap can be missed."]}, "run_times": {"this_property": ["r²SCAN+U single point with electric field gradients, 2 runs (32 atoms, spin-polarised): 62 s (108 k-points) and 1.9 min (224 k-points) on 16 vCPUs (AMD EPYC)."]}}